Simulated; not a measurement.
{"formula": "SrYCuSe2S", "space_group": "Cmcm", "property": "Seebeck coefficient against doping and temperature", "of": {"carriers": "electrons"}, "method": {"name": "Boltzmann equation at a constant relaxation time, on r²SCAN's bands with spin–orbit coupling", "program": "The DFT code and BoltzTraP2 26.3.1", "known_error": "In our only tests with gaps over 1 eV in r²SCAN, on three oxides and TiCoSb, whose gaps reach 2.2 eV, it fell short of all 14 measured coefficients, typically by a third. Our checks add no k-points between the lines that a note describes, so a value can occasionally be off by several times what they show, above all where many bands cross near an edge, as in a supercell."}, "notes": ["Each mass is that of one parabolic band with as many electrons and the same conductivity or Seebeck coefficient.", "The values without an axis are for grains of all orientations side by side.", "While one sign of carrier conducts, the coefficient depends on how the relaxation time changes with energy, and not on its length. The second set of values has scattering in proportion to the density of states, which in doped crystals missed measurements by more, nearly always falling short, and sometimes had the wrong sign.", "The highest power factor is sought among the dopings of 10¹⁷ to 10²¹ per cm³ that give the coefficient the carriers' own sign, and leave the Fermi level within 0.5 eV of the gap.", "Doping only moves the Fermi level in the static crystal's bands, which is crude at 10²¹ per cm³. Phonon drag and polarons are left out, and whether the crystal can be so doped or so heated isn't calculated.", "The remaining notes are on the crystal's structure and ground state.", "r²SCAN puts Cu's and Ag's filled d levels too high, so such a compound's gap is typically 0.6 to 1.1 eV too narrow, and can close."], "caution": "Some of these results are doubtful; see the notes after them.", "structure": {"cell": {"a": 4.041, "b": 13.399, "c": 10.32}, "sites": [["Sr", "4c", 0, 0.2613, 0.25], ["Y", "4a", 0, 0, 0], ["Cu", "4c", 0, 0.5253, 0.25], ["Se", "8f", 0, 0.3586, 0.5661], ["S", "4c", 0, 0.9294, 0.25]], "relaxed_in": "r²SCAN", "starting_structure": "a calculated one from the Open Quantum Materials Database"}, "values": {"net_doping_per_cm3": [1e+18, 1e+19, 1e+20, 1e+21], "seebeck_coefficient_microvolt_per_K": {"300 K": [-431, -238, -83, null], "600 K": [-522, -326, -146, -43], "900 K": [-576, -380, -192, -63]}, "seebeck_coefficient_with_scattering_by_density_of_states_microvolt_per_K": {"300 K": [-386, -196, -55, null], "600 K": [-473, -278, -104, -10], "900 K": [-523, -327, -142, -22]}, "seebeck_coefficient_by_axis_microvolt_per_K": {"a": {"300 K": [-432, -239, -85, null], "600 K": [-525, -328, -150, -51], "900 K": [-582, -385, -198, -74]}, "b": {"300 K": [-431, -239, -83, null], "600 K": [-521, -324, -144, -24], "900 K": [-571, -374, -185, -36]}, "c": {"300 K": [-427, -235, -80, null], "600 K": [-516, -320, -140, -41], "900 K": [-568, -372, -184, -56]}}, "conductivity_over_relaxation_time_1e18_per_ohm_m_s": {"300 K": [0.049, 0.49, 4.8, null], "600 K": [0.048, 0.48, 4.7, 38], "900 K": [0.046, 0.46, 4.5, 37]}, "conductivity_over_relaxation_time_by_axis_1e18_per_ohm_m_s": {"a": {"300 K": [0.078, 0.78, 7.7, null], "600 K": [0.077, 0.77, 7.6, 71], "900 K": [0.076, 0.76, 7.6, 70]}, "b": {"300 K": [0.039, 0.39, 3.8, null], "600 K": [0.038, 0.38, 3.7, 25], "900 K": [0.036, 0.36, 3.5, 23]}, "c": {"300 K": [0.03, 0.3, 2.8, null], "600 K": [0.028, 0.28, 2.7, 19], "900 K": [0.027, 0.26, 2.5, 19]}}, "undoped_seebeck_coefficient_microvolt_per_K": {"600 K": -400, "900 K": -334}, "undoped_seebeck_coefficient_with_scattering_by_density_of_states_microvolt_per_K": {"600 K": -862, "900 K": -672}, "undoped_seebeck_coefficient_by_axis_microvolt_per_K": {"a": {"600 K": -448, "900 K": -384}, "b": {"600 K": -364, "900 K": -274}, "c": {"600 K": -327, "900 K": -283}}, "undoped_conductivity_over_relaxation_time_1e18_per_ohm_m_s": {"600 K": 1e-05, "900 K": 0.0015}, "undoped_conductivity_over_relaxation_time_by_axis_1e18_per_ohm_m_s": {"a": {"600 K": 1.6e-05, "900 K": 0.0024}, "b": {"600 K": 8.1e-06, "900 K": 0.0012}, "c": {"600 K": 6.2e-06, "900 K": 0.00089}}, "undoped_carriers_of_each_sign_per_cm3": {"600 K": 140000000000000.0, "900 K": 2.3e+16}, "fermi_level_above_the_conduction_band_bottom_eV": {"300 K": [-0.06, 0.0, 0.12, null], "600 K": [-0.18, -0.06, 0.1, 0.5], "900 K": [-0.32, -0.14, 0.07, 0.49]}, "conductivity_mass_in_electron_masses": {"300 K": [0.57, 0.57, 0.59, null], "600 K": [0.59, 0.59, 0.6, 0.74], "900 K": [0.61, 0.61, 0.62, 0.75]}, "seebeck_mass_in_electron_masses": {"300 K": [0.61, 0.62, 0.63, null], "600 K": [0.62, 0.62, 0.63, 0.72], "900 K": [0.64, 0.64, 0.65, 0.71]}, "highest_power_factor_over_relaxation_time_1e10_W_per_m_K2_s": {"300 K": 3.6, "600 K": 10, "900 K": 18}, "doping_at_that_power_factor_per_cm3": {"300 K": 4e+19, "600 K": 1e+20, "900 K": 2e+20}, "seebeck_coefficient_at_that_power_factor_microvolt_per_K": {"300 K": -133, "600 K": -131, "900 K": -132}, "gap_of_these_bands_eV": 1.34}, "ground_state": {"method": "r²SCAN", "program": "dft", "energy_above_hull_meV_per_atom": 0, "magnetic_order": "none"}, "notes_on_the_results": {"notes": ["The bands have a gap of 1.34 eV, against a gap of 1.36 eV without spin–orbit coupling.", "Within 0.3 eV of their bottom, the conduction bands have minima at the zone-boundary point k = (0, 1, 0) (one valley). Here k is in the reciprocal axes of the conventional cell. Valleys with a barrier of under 15 meV between them count as one. Where two bands cross, the interpolation can make the crossing look like a valley.", "The sums count the calculated bands' states within 1.2 eV of the band edges, with BoltzTraP2's limit on the Fermi function's argument (fd._FD_XMAX) set to 60. For the second set, our script finds the mean squared velocity at each energy in bins of 0.005 meV, on up to eight randomly shifted k-meshes.", "BoltzTraP2 interpolated the bands from 309 k-points that symmetry leaves distinct, and misses further points near the edges by about 1 meV. The crystal's lattice planes lie up to 10.3 Å apart, so each k-point near a band edge was put on a line of 12 across the zone, at right angles to those planes. As a check, the sums were repeated with lines of half as many, and with a Fourier series that is smoother from one line to the next, each time with other random shifts. That changes the given tables of Seebeck coefficients and conductivities by 5% or less, with a coefficient's size taken as at least 86 μV/K and at most 500.", "The undoped values hang on the gap, and the coefficient above all on the assumption that electrons and holes have the same relaxation time. At 600 and 900 K they hold only for a perfect crystal, since a real one's defects can outnumber so few carriers. At 300 K so few carriers cross the gap that they aren't given.", "A null Seebeck coefficient at one doping is where the Fermi level would lie over 0.5 eV beyond the gap, which wasn't calculated."]}, "run_times": {"this_property": ["r²SCAN+SOC single point with band energies, 3 runs (12 atoms, 48 k-points): from 36 s (bands at 34 k-points) to 56 s (bands at 79 k-points) on 16 vCPUs (Intel Xeon), summing to 2.4 min.", "r²SCAN+SOC single point with band energies (12 atoms, 48 k-points, bands at 176 k-points): 2.1 min on 16 vCPUs (Intel Xeon).", "BoltzTraP2, band interpolation and Boltzmann transport, 3 runs (12 atoms, 9 bands): from 8 s (309 irreducible k-points) to 10 s (205 irreducible k-points) on 4 vCPUs (AMD EPYC), summing to 28 s.", "BoltzTraP2, band interpolation and search for valleys (12 atoms, 9 bands, 139 irreducible k-points): 1 s on 4 vCPUs (AMD EPYC).", "Together these used 75 vCPU-minutes."]}}